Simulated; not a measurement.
{"formula": "CaF2", "space_group": "Fm-3m", "property": "the optical frequencies, with the atoms that move in each", "method": {"name": "lattice dynamics at Γ, starting from the crystal as relaxed in PBE+D3", "program": "our DFT code", "run_in": "PBE+D3", "as_run": ["Our DFT code calculated the vibrations at Γ by perturbation theory in PBE+D3, for the relaxed crystal."], "in_general": "The harmonic frequencies at the zone centre of the primitive cell are calculated in the ground state's own method and magnetic order, for a metal or an insulator. They leave out the longitudinal shift, anharmonicity and the rest of the zone, so they can't show that a crystal is stable. Against 15 or more crystals' measurements, r²SCAN's and HSE06's highest frequency was typically 2 or 3% off, more if soft. Our DFT code gives the force constants, or VASP the forces on displaced atoms, from which our own scripts take them. The scripts impose the crystal's symmetry and the acoustic sum rule, and find the modes."}, "notes": ["Our DFT code calculated the vibrations at Γ by perturbation theory in PBE+D3, for the relaxed crystal."], "structure": {"cell": {"a": 5.469}, "sites": [["Ca", "4a", 0, 0, 0], ["F", "8c", 0.25, 0.25, 0.25]], "relaxed_in": "PBE+D3", "starting_structure": "a measured one from the Crystallography Open Database"}, "values": {"lowest_optical_vibration_at_Γ_in_cm⁻¹": 243, "highest_vibration_at_Γ_without_the_longitudinal_shift_in_cm⁻¹": 317}, "notes_on_the_results": {"notes": ["Optical vibrations at Γ in cm⁻¹, each with the element that has the largest share of its kinetic energy: 243 (×3, 51% F), 317 (×3, 100% F). In a polar crystal these are the transverse frequencies.", "Each element's frequency in cm⁻¹, if one of its atoms moved in every primitive cell, all in step, with the other atoms held, as a root mean square over sites and directions: Ca 169 and F 256. That leaves out the forces between an atom and its own copies, the nearest 3.9 Å away, so an atom that moved alone could be far faster. The root mean square of all the frequencies at Γ, with the three acoustic ones as zero, is 230 cm⁻¹."]}, "run_times": {"this_calculation": ["Our DFT code, PBE+D3 DFPT Γ-point phonons with their ground state (3 atoms, 6×6×6 k-mesh): 2 s on 4 vCPUs (Intel Xeon)."]}}